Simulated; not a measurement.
{"formula": "Cu2HgSnTe4", "space_group": "I-42m", "property": "core-level shift in X-ray photoemission", "of": {"line": "Te 3d", "reference": "NiTe₂, in space group 164"}, "method": {"name": "r²SCAN without spin–orbit coupling, with a core electron lifted to the Fermi level on one atom in a supercell of 64 atoms, and the valence electrons relaxed (ΔSCF). Our own script subtracts the reference crystal's result", "program": "VASP 6.6.1", "known_error": "In our tests on 43 lines of metals it missed the measured shifts by 0.3 eV on average, and Pd's and Pt's in intermetallics were about 0.6 too high."}, "notes": ["A positive shift is a higher binding energy than the reference's. The initial-state part is from the level's depth in the ground state, and the screening part is positive where the hole is screened less well than in the reference. Satellites, vibrations and surfaces are left out.", "The level's depth is from the crystal's own cell, and the screening part from two runs of the supercell with the same settings, with the hole and without. There the hole's atom is a species of its own, and the others may have softer PAW files.", "The reference was calculated at its measured structure.", "The remaining notes are on the crystal's structure and ground state.", "r²SCAN+rVV10 puts Cu's and Ag's filled d levels too high, so such a compound's gap is typically 0.6 to 1.1 eV too narrow, and can close."], "caution": "Some of these results are doubtful; see the notes after them.", "structure": {"cell": {"a": 6.222, "c": 12.291}, "sites": [["Cu", "4d", 0, 0.5, 0.25], ["Hg", "2a", 0, 0, 0], ["Sn", "2b", 0, 0, 0.5], ["Te", "8i", 0.2476, 0.2476, 0.3574]], "relaxed_in": "r²SCAN+rVV10", "starting_structure": "a calculated one from the Materials Project"}, "values": {"binding_energy_from_the_fermi_level_eV": 573.06, "binding_energy_shift_eV": 0.44, "initial_state_part_eV": -0.27, "screening_part_eV": 0.71, "counted_from": "the Fermi level", "reference_counted_from": "the Fermi level"}, "ground_state": {"method": "r²SCAN+rVV10", "program": "our DFT code", "energy_above_hull_meV_per_atom": 2, "magnetic_order": "none"}, "notes_on_the_results": {"notes": ["The supercell has few carriers with which to screen the hole, and its Fermi level rises by 0.4 eV, so the energy may be too high by up to that much."]}, "run_times": {"this_property": ["VASP, r²SCAN ground state with its core levels, 2 runs: 87 s (3 atoms, 3,757 k-points) and 2.2 min (8 atoms, 392 k-points) on 16 vCPUs (AMD EPYC).", "VASP, r²SCAN ΔSCF core-level binding energy from a ground state and a core-hole run, 2 runs: 10 min (54 atoms, 25 k-points) and 38 min (64 atoms, 16 k-points) on 16 vCPUs.", "Together these used 14 vCPU-hours.", "Its runs, timed or not, include those on its reference."]}}